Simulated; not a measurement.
{"guest": "Pt", "face": "RuAl(100)", "about": "Pt in place of Ru, from the face inwards. That bears on whether it gathers at the face of a growing film of RuAl, or is buried in it. The face was cut from the crystal with a = 2.99 Å, with Al outermost.", "method": "Plane-wave PAW DFT in VASP 6.6.1, with its usual datasets at 450 eV. rev-vdW-DF2 made the structures, from the proposals of the learned potential PET-MAD. RPBE, BEEF-vdW and r²SCAN+rVV10 are single points on those, with all lengths scaled to each one's own lattice. The face is an ideal one, in a small cell with no other defect, and energies are electronic unless they say otherwise. The slab is Al40Ru32, 11.8 Å thick with its lowest 24 atoms held, in a cell of 0.72 nm² by 25.5 Å. Its k-mesh is 3×3 for structures and 4×4 shifted for energies, which are extrapolated from a Gaussian smearing of 0.2 eV, and have a dipole correction. The slab's runs have no spin, and each state was tested for a magnet from one start in rev-vdW-DF2. Against rev-vdW-DF2's, lengths are +1.0% in RPBE, +0.6% in BEEF-vdW, -0.4% in r²SCAN+rVV10. The guest is counted from solid Pt, and the atom that it replaces from solid Ru, which needn't be in equilibrium with this compound.", "search": "One Ru atom was replaced in each of 2 of its planes. At each site, PET-MAD relaxed 32 starts up to 1.5 Å off the site, and DFT the lowest one or two that stayed within 2.4 Å of it and left the other atoms on theirs. Any structure in which whole planes of the film had slid was set aside, even if lower, since these values are for the unfaulted film. The guest may be lower between the atoms, on top of the face, or where a neighbour has filled the site, none of which is sought here, and nor is any barrier.", "known_errors": ["Our check against measurements, mostly quoted ones, had only lone atoms in pure metals, with no halogen and only two on a lattice site. It added the interstitials' zero-point energies. For the deepest H's energy against the enthalpy of solution in the bulk, in 14 cases (H), rev-vdW-DF2 was off by a mean 0.11 eV (24% of their mean size), and by 21% in the changes between them, which met our mark. The first figure is 42% in RPBE, 52% in BEEF-vdW and 23% in r²SCAN+rVV10. For the face's state against the deepest, beside the enthalpy of segregation, in 15 cases (C, S, Si and H), rev-vdW-DF2 was off by a mean 0.29 eV (23% of their mean size), and by 56% in the changes between them, which missed our mark. The first figure is 25% in RPBE, 25% in BEEF-vdW and 30% in r²SCAN+rVV10. Those on a lattice site were off by 0.70 eV (50%) and 0.75 eV (79%), against measurements that we had marked beforehand as weak.", "In random samples, the differences between a case's states and tops moved by a mean 0.01 eV (1% of their mean size) and at most 0.10 eV, in 174 cases, with two more k-points each way in rev-vdW-DF2. Lone atoms' formation energies then moved by a mean 0.01 eV (1% of their mean size) and at most 0.14 eV, in 171 cases. The Bader charges' grid wasn't tested.", "Our DFT code, a second code with its own datasets, differed on the energies between states and tops by a mean 0.02 eV (1% of their mean size) and at most 0.14 eV, in 122 cases, and in r²SCAN+rVV10 by a mean 0.02 eV (1% of their mean size) and at most 0.15 eV, in 122 cases. It didn't repeat the formation energies.", "On lattice sites, a larger slab moved those differences in rev-vdW-DF2 by a mean 0.11 eV (13% of their mean size) and at most 0.53 eV, in 18 cases, and the formation energies by a mean 0.09 eV (5% of their mean size) and at most 0.59 eV, in 20 cases.", "Between the atoms, a larger slab moved those differences in rev-vdW-DF2 by a mean 0.08 eV (4% of their mean size) and at most 0.37 eV, in 9 cases, and the formation energies by a mean 0.05 eV (4% of their mean size) and at most 0.20 eV, in 9 cases.", "With three times the starts, on the same potential, 1 of 119 states and 1 of 15 tops were new or over 0.05 eV lower."], "sites": [{"site_under_the_outermost_atoms_Å": 1.3, "the_guest_lies": "in the site", "formation_energy_eV": {"rev-vdW-DF2": -0.92, "RPBE": -0.87, "BEEF-vdW": -0.76, "r²SCAN+rVV10": -0.97, "range": "0.21 eV, 24% of their mean size", "signs": "agree"}, "energy_over_that_at_4.3_Å_eV": {"rev-vdW-DF2": 0.46, "RPBE": 0.46, "BEEF-vdW": 0.49, "r²SCAN+rVV10": 0.54, "range": "0.08 eV, 16% of their mean size", "signs": "agree"}, "in_rev-vdW-DF2": {"move_off_the_site_Å": 0.04, "height_over_the_clean_face's_outermost_atoms_Å": -1.29, "nearest_neighbours_Å": {"Al": [2.56, 2.56, 2.56, 2.56, 2.66, 2.66, 2.66, 2.66], "Ru": [2.95, 2.95, 2.95, 2.95, 3.0]}, "bader_charge_e": -2.36, "largest_move_of_a_film_atom_Å": 0.08, "it_and_its_neighbours_Å": "Pt 0.00 0.00 -1.29; Al 2.17 0.00 0.06; Al 0.00 -2.17 0.06; Al 0.00 2.17 0.06; Al -2.17 0.00 0.06; Al -2.16 0.00 -2.85; Al 0.00 -2.16 -2.85; Al 0.00 2.16 -2.85; Al 2.16 0.00 -2.85; Ru 2.08 -2.08 -1.22; Ru -2.09 -2.08 -1.22; Ru 2.08 2.09 -1.22; Ru -2.09 2.09 -1.22; Ru 0.00 0.00 -4.29"}}, {"site_under_the_outermost_atoms_Å": 4.3, "the_guest_lies": "in the site", "formation_energy_eV": {"rev-vdW-DF2": -1.38, "RPBE": -1.33, "BEEF-vdW": -1.25, "r²SCAN+rVV10": -1.51, "range": "0.26 eV, 19% of their mean size", "signs": "agree"}, "in_rev-vdW-DF2": {"move_off_the_site_Å": 0.01, "height_over_the_clean_face's_outermost_atoms_Å": -4.29, "nearest_neighbours_Å": {"Al": [2.63, 2.63, 2.63, 2.63, 2.64, 2.64, 2.64, 2.64], "Ru": [2.97, 2.97, 2.97, 2.97, 2.97, 3.0]}, "bader_charge_e": -2.11, "largest_move_of_a_film_atom_Å": 0.06, "it_and_its_neighbours_Å": "Pt 0.00 0.00 -4.29; Al 0.00 2.16 -2.78; Al 2.16 0.00 -2.78; Al -2.16 0.00 -2.78; Al 0.00 -2.16 -2.78; Al 0.00 -2.15 -5.81; Al 2.15 0.00 -5.81; Al -2.15 0.00 -5.81; Al 0.00 2.15 -5.81; Ru 0.00 0.00 -7.26; Ru 2.10 -2.10 -4.29; Ru -2.10 -2.10 -4.29; Ru 2.10 2.10 -4.29; Ru -2.10 2.10 -4.29; Ru 0.00 0.00 -1.29"}}], "run_times": ["rev-vdW-DF2 single points on a crystal at several volumes in VASP, 3 runs (1 to 2 atoms): 353 to 379 s each on 16 vCPUs (AMD EPYC, Intel Xeon).", "RPBE single points on a crystal at several volumes in VASP, 3 runs (1 to 2 atoms): 21 to 45 s each on 16 vCPUs (AMD EPYC).", "BEEF-vdW single points on a crystal at several volumes in VASP, 3 runs (1 to 2 atoms): 378 to 467 s each on 16 vCPUs (AMD EPYC).", "r²SCAN+rVV10 single points on a crystal at several volumes in VASP, 3 runs (1 to 2 atoms): 96 to 132 s each on 16 vCPUs (AMD EPYC).", "a search with the learned potential PET-MAD, 3 runs (72 atoms): 35 to 42 s each on 16 vCPUs (AMD EPYC, Intel Xeon).", "rev-vdW-DF2 relaxation of a slab in VASP, with the learned potential PET-MAD choosing the steps, 4 runs (72 atoms): 665 to 1,344 s each on 16 vCPUs (AMD EPYC, Intel Xeon).", "rev-vdW-DF2 single point on a slab in VASP, with Bader's charges by critic2, 3 runs (72 atoms): 699 to 949 s each on 16 vCPUs (AMD EPYC).", "RPBE, BEEF-vdW and r²SCAN+rVV10 single points on a slab in VASP, 3 runs (72 atoms): 1,955 to 4,292 s each on 16 vCPUs (AMD EPYC, Intel Xeon).", "rev-vdW-DF2 test for spin in VASP, 3 runs (72 atoms): 1,950 to 2,656 s each on 16 vCPUs (AMD EPYC)."]}